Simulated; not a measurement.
{"formula": "K2Ca(CO3)2", "space_group": "R-3m", "property": "Seebeck coefficient against doping and temperature", "of": {"carriers": "electrons"}, "method": {"name": "Boltzmann equation at a constant relaxation time, on HSE06's bands with spin–orbit coupling, as our own script fitted them to its levels and r²SCAN's", "program": "Our DFT code and BoltzTraP2 26.3.1", "known_error": "In our only tests with gaps over 1 eV in r²SCAN, on three oxides and TiCoSb, whose gaps reach 2.2 eV, it fell short of all 14 measured coefficients, typically by a third."}, "notes": ["BoltzTraP2 interpolated the bands from 67 k-points that symmetry leaves distinct, and misses further points near the edges by about 1 meV.", "Each mass is that of one parabolic band with as many electrons and the same conductivity or Seebeck coefficient.", "The values without an axis are for grains of all orientations side by side.", "While one sign of carrier conducts, the coefficient depends on how the relaxation time changes with energy, and not on its length. The second set of values has scattering in proportion to the density of states, which in doped crystals missed measurements by more, nearly always falling short, and sometimes had the wrong sign.", "Doping only moves the Fermi level in the static crystal's bands, which is crude at 10²¹ per cm³. Phonon drag and polarons are left out, and whether the crystal can be so doped or so heated isn't calculated.", "The remaining notes are on the crystal's structure and ground state.", "The gap in r²SCAN is typically 20 to 30% too narrow, by our tests."], "structure": {"cell": {"a": 5.381, "c": 17.994}, "sites": [["K", "6c", 0, 0, 0.2088], ["Ca", "3a", 0, 0, 0], ["C", "6c", 0, 0, 0.4125], ["O", "18h", 0.1382, 0.8618, 0.5871]], "relaxed_in": "r²SCAN", "starting_structure": "a measured one from the Crystallography Open Database"}, "values": {"net_doping_per_cm3": [1e+18, 1e+19, 1e+20, 1e+21], "seebeck_coefficient_microvolt_per_K": {"300 K": [-448, -255, -95, -40], "600 K": [-545, -349, -169, -74], "900 K": [-613, -416, -230, -104]}, "seebeck_coefficient_with_scattering_by_density_of_states_microvolt_per_K": {"300 K": [-395, -205, -61, -3], "600 K": [-485, -289, -110, -6], "900 K": [-537, -340, -151, -17]}, "seebeck_coefficient_by_axis_microvolt_per_K": {"a": {"300 K": [-449, -256, -98, -41], "600 K": [-550, -354, -174, -77], "900 K": [-620, -423, -237, -108]}, "c": {"300 K": [-445, -251, -88, -34], "600 K": [-533, -336, -153, -61], "900 K": [-593, -396, -209, -87]}}, "conductivity_over_relaxation_time_1e18_per_ohm_m_s": {"300 K": [0.039, 0.39, 3.7, 27], "600 K": [0.037, 0.36, 3.5, 27], "900 K": [0.034, 0.33, 3.2, 25]}, "conductivity_over_relaxation_time_by_axis_1e18_per_ohm_m_s": {"a": {"300 K": [0.043, 0.42, 4.1, 33], "600 K": [0.041, 0.41, 4.0, 33], "900 K": [0.038, 0.38, 3.7, 31]}, "c": {"300 K": [0.032, 0.31, 2.9, 15], "600 K": [0.028, 0.28, 2.6, 15], "900 K": [0.024, 0.24, 2.2, 14]}}, "fermi_level_above_the_conduction_band_bottom_eV": {"300 K": [-0.07, 0.0, 0.1, 0.37], "600 K": [-0.2, -0.07, 0.08, 0.35], "900 K": [-0.35, -0.17, 0.03, 0.33]}, "conductivity_mass_in_electron_masses": {"300 K": [0.72, 0.73, 0.76, 1.0], "600 K": [0.77, 0.77, 0.8, 1.1], "900 K": [0.84, 0.84, 0.87, 1.1]}, "seebeck_mass_in_electron_masses": {"300 K": [0.7, 0.71, 0.73, 1.3], "600 K": [0.75, 0.75, 0.79, 1.3], "900 K": [0.84, 0.85, 0.89, 1.3]}, "highest_power_factor_over_relaxation_time_1e10_W_per_m_K2_s": {"300 K": 4.4, "600 K": 15, "900 K": 27}, "doping_at_that_power_factor_per_cm3": {"300 K": 1e+21, "600 K": 1e+21, "900 K": 1e+21}, "seebeck_coefficient_at_that_power_factor_microvolt_per_K": {"300 K": -40, "600 K": -74, "900 K": -104}, "with_a_coefficient_of_at_least_100_microvolt_per_K": {"highest_power_factor_over_relaxation_time_1e10_W_per_m_K2_s": {"300 K": 3.5, "600 K": 12}, "doping_at_that_power_factor_per_cm3": {"300 K": 6e+19, "600 K": 4e+20}, "seebeck_coefficient_at_that_power_factor_microvolt_per_K": {"300 K": -128, "600 K": -101}}, "gap_of_these_bands_eV": 6.35}, "ground_state": {"method": "r²SCAN", "program": "our DFT code", "energy_above_hull_meV_per_atom": 0, "magnetic_order": "none"}, "repeats": [{"of": "Boltzmann transport at a constant relaxation time", "report": ["VASP repeated HSE06, without spin–orbit coupling and on a coarser k-mesh, at 35 of the fit's k-points, chiefly those near the carriers' band edges. Its levels near the edges there differ from our DFT code's by up to 12 meV, and the fit was made again with those differences added. What the finer mesh and the coupling do to the bands is still our DFT code's, and is unchecked. The interpolation, the sums and what is assumed of the scattering are the same for both codes.", "The bands then have a gap of 6.33 eV.", "At the same dopings, the Seebeck coefficients in μV/K are −448, −255, −95 and −40 at 300 K; −545, −349, −169 and −74 at 600 K; −613, −416, −230 and −104 at 900 K.", "The doped conductivities over the relaxation time, in 10¹⁸/(Ω m s), are 0.039, 0.39, 3.7 and 27 at 300 K; 0.037, 0.36, 3.5 and 27 at 600 K; 0.034, 0.33, 3.2 and 25 at 900 K."], "run_times": {"this_calculation": ["Our DFT code, HSE06 single point with band energies, 6 runs (11 atoms, 25 k-points): from 8 s to 12 s (both of those: bands at 6 k-points) on 16 vCPUs (AMD EPYC), summing to 58 s.", "BoltzTraP2, band interpolation and Boltzmann transport (11 atoms, 5 bands, 67 irreducible k-points): 4 s on 4 vCPUs (Intel Xeon).", "BoltzTraP2, band interpolation and search for valleys (11 atoms, 5 bands, 67 irreducible k-points): 2 s on 4 vCPUs (Intel Xeon)."]}}], "notes_on_the_results": {"notes": ["The bands are r²SCAN's, corrected by a fit to HSE06's own levels at 42 k-points. Near the edges the fit misses a point that is left out of it by about 2 meV, on average.", "The bands have a gap of 6.35 eV, against a gap of 5.14 eV in r²SCAN with spin–orbit coupling.", "Within 0.3 eV of their bottom, the conduction bands have minima at Γ (one valley) and at Γ (one valley, 0.27 eV higher).", "The highest power factor is sought among the dopings of 10¹⁷ to 10²¹ per cm³ that give the coefficient the carriers' own sign, and leave the Fermi level within 0.5 eV of the gap. At 300, 600 and 900 K it is still rising at one of those limits. At 300 and 600 K its coefficient is under 100 μV/K in size, so the carriers' own conduction of heat would leave a poor thermoelectric."]}, "run_times": {"this_property": ["Our DFT code, r²SCAN+SOC single point with band energies, 5 runs (11 atoms, 108 k-points): from 5 s (bands at 3 k-points) to 12 s (bands at 47 k-points) on 16 vCPUs (AMD EPYC), summing to 40 s.", "Our DFT code, HSE06+SOC single point with band energies, 2 runs (11 atoms, 50 k-points, light settings): 73 s (bands at 14 k-points) and 93 s (bands at 18 k-points) on 16 vCPUs (AMD EPYC).", "BoltzTraP2, band interpolation and Boltzmann transport (11 atoms, 5 bands, 67 irreducible k-points): 4 s on 4 vCPUs (Intel Xeon).", "BoltzTraP2, band interpolation and search for valleys (11 atoms, 5 bands, 67 irreducible k-points): 2 s on 4 vCPUs (Intel Xeon)."]}}